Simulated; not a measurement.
{"formula": "SrRhBi2", "space_group": "Immm", "property": "plasma frequency and Fermi velocity", "method": {"name": "r²SCAN+rVV10", "program": "The DFT code and BoltzTraP2 26.3.1", "known_error": "In our tests on 28 metals, its plasma frequencies missed the measured ones by 13% in the median and were mostly too high, most of all in the magnets Fe and FeSn, at 1.7 and 2.6 times the measured."}, "notes": ["BoltzTraP2 interpolated the bands from 560 irreducible k-points. The sums over the Fermi surface are at 300 K, without spin–orbit coupling. The plasma frequency is Drude's, unscreened. All electrons are taken to have one mean free path λ, which isn't calculated. Correlations that make electrons heavier are left out."], "structure": {"cell": {"a": 4.864, "b": 9.802, "c": 18.176}, "sites": [["Sr", "4g", 0, 0.2405, 0], ["Sr", "4i", 0, 0, 0.2062], ["Rh", "8l", 0, 0.2483, 0.3482], ["Bi", "4i", 0, 0, 0.4165], ["Bi", "4j", 0.5, 0, 0.0834], ["Bi", "8l", 0, 0.3363, 0.1991]], "relaxed_in": "r²SCAN+rVV10", "starting_structure": "a calculated one from the Alexandria database"}, "values": {"plasma_frequency_eV": 3.09, "rms_fermi_velocity_1e5_m_per_s": 4.48, "resistivity_times_mean_free_path_1e-16_ohm_m2": 24.5, "lowest_plasma_frequency_eV": 2.72, "highest_plasma_frequency_eV": 3.61, "resistivity_times_mean_free_path_along_best_axis_1e-16_ohm_m2": 18.8, "resistivity_times_mean_free_path_along_worst_axis_1e-16_ohm_m2": 30.9}, "ground_state": {"method": "r²SCAN+rVV10", "program": "dft", "energy_above_hull_meV_per_atom": 36, "magnetic_order": "none"}, "notes_on_the_results": {"notes": ["The plasma frequency is 3.61 eV along a, 2.87 along b and 2.72 along c, with a root mean square of 3.09. On their own k-mesh, these sums have 0.49 states per eV and atom at the Fermi level.", "The resistivity times λ is 18.8 × 10⁻¹⁶ Ω m² along a, 27.2 along b and 30.9 along c, with a harmonic mean of 24.5."]}, "run_times": {"this_property": ["r²SCAN+rVV10 single point with band energies, 7 runs (16 atoms, 120 k-points): from 16 s (bands at 249 k-points) to 2.9 min (bands at 320 k-points) on 16 vCPUs, summing to 8.9 min.", "BoltzTraP2, band interpolation and Boltzmann transport, 4 runs (16 atoms, 8 bands): from 3 s (42 irreducible k-points) to 4 s (560 irreducible k-points) on 4 vCPUs (AMD EPYC), summing to 14 s.", "Together these used 2.4 vCPU-hours."]}}